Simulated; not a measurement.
{"formula": "Ni2Mn3Sb(PO4)6", "space_group": "P1", "property": "effective masses", "method": {"name": "r²SCAN+U without spin–orbit coupling or phonons, as the bare bands' conductivity masses, averaged over each edge's carriers at 300 K", "program": "The DFT code and BoltzTraP2 26.3.1"}, "notes": ["A carrier's mass is the harmonic mean over directions.", "The distance to the next band is the least at one k-point, among the states within 0.1 eV of the edge.", "A density-of-states mass is that of one band with both spins which would hold as many carriers.", "The moments are held in their order, which a real crystal may have lost at 300 K. Another order, even of nearly the same energy, can halve or double a heavy mass.", "These masses can depend strongly on the U, and with the same U two codes differed by a quarter in one of our tests. Real carriers in such a crystal may hop as small polarons, which are left out.", "Coordinates of k are in the reciprocal axes of the conventional cell.", "The remaining notes are on the crystal's structure and ground state.", "In our tests on oxides, the gap in r²SCAN with a U missed measured ones by 0.5 eV on average, and was about as often too wide as too narrow.", "r²SCAN+U can choose the wrong magnetic order, or give one to a crystal that really has none.", "With a U, an order of the d orbitals can distort a crystal far more than it really does."], "caution": "Some of these results are doubtful; see the notes after them.", "values": {"electron_mass_mₑ": 2.8, "electron_masses_by_direction_mₑ": {"at 15° from [10−1]": 1.8, "at 16° from [101]": 2.5, "at 3° from the normal to the ac plane": 8.0}, "electron_density_of_states_mass_mₑ": 2.1, "effective_density_of_conduction_states_at_300_K_per_cm3": 7.7e+19, "conduction_bottom_at": "zone-boundary point k = (0.5, 0, −0.5)", "distance_to_the_next_conduction_band_of_its_spin_eV": 0.47, "distance_to_the_conduction_bottom_of_the_other_spin_eV": 0.03, "hole_mass_mₑ": 3.2, "hole_masses_by_direction_mₑ": {"at 21° from [10−1]": 2.7, "at 21° from [1−11]": 2.9, "at 19° from b": 4.3}, "hole_density_of_states_mass_mₑ": 2.1, "effective_density_of_valence_states_at_300_K_per_cm3": 7.7e+19, "valence_top_at": "zone-boundary point k = (0.5, 0, −0.5)", "distance_to_the_next_valence_band_of_its_spin_eV": 0.27, "distance_to_the_valence_top_of_the_other_spin_eV": 0.36}, "structure": {"cell": {"a": 8.34, "b": 8.443, "c": 8.522, "alpha": 60.37, "beta": 89.67, "gamma": 60.93}, "sites": [["Ni", "1a", 0, 0, 0], ["Ni", "1a", 0.4971, 0.0199, 0.4849], ["Mn", "1a", 0.3591, 0.7325, 0.6312], ["Mn", "1a", 0.6394, 0.3058, 0.3433], ["Mn", "1a", 0.8469, 0.7385, 0.1235], ["Sb", "1a", 0.1399, 0.3042, 0.8425], ["P", "1a", 0.0354, 0.2365, 0.2355], ["P", "1a", 0.2568, 0.5213, 0.441], ["P", "1a", 0.4469, 0.8169, 0.9333], ["P", "1a", 0.5499, 0.2183, 0.0387], ["P", "1a", 0.7443, 0.5294, 0.5218], ["P", "1a", 0.9534, 0.8161, 0.735], ["O", "1a", 0.0048, 0.5817, 0.8111], ["O", "1a", 0.048, 0.1972, 0.068], ["O", "1a", 0.1008, 0.7009, 0.2501], ["O", "1a", 0.1091, 0.8426, 0.6608], ["O", "1a", 0.1873, 0.396, 0.599], ["O", "1a", 0.2353, 0.075, 0.3788], ["O", "1a", 0.2385, 0.0015, 0.9167], ["O", "1a", 0.3282, 0.6223, 0.4996], ["O", "1a", 0.3842, 0.1916, 0.0014], ["O", "1a", 0.4171, 0.3329, 0.4301], ["O", "1a", 0.4241, 0.8599, 0.7323], ["O", "1a", 0.4752, 0.6072, 0.0879], ["O", "1a", 0.5171, 0.43, 0.8844], ["O", "1a", 0.5602, 0.1801, 0.2363], ["O", "1a", 0.5838, 0.7085, 0.5419], ["O", "1a", 0.5916, 0.8643, 0.9599], ["O", "1a", 0.6881, 0.4015, 0.4883], ["O", "1a", 0.7454, 0.0328, 0.055], ["O", "1a", 0.7554, 0.9696, 0.5891], ["O", "1a", 0.8191, 0.6413, 0.3738], ["O", "1a", 0.881, 0.1975, 0.301], ["O", "1a", 0.904, 0.3483, 0.7245], ["O", "1a", 0.9477, 0.8447, 0.9014], ["O", "1a", 0.9784, 0.4671, 0.1576]], "relaxed_in": "r²SCAN+U (U = 2.4 eV on Ni and 1.7 eV on Mn)", "starting_structure": "a calculated one from the Materials Project"}, "ground_state": {"method": "r²SCAN+U", "program": "dft", "energy_above_hull_meV_per_atom": 55, "magnetic_order": "ferrimagnetic", "kind_of_order_is_decided_in_this_method": false}, "notes_on_the_results": {"notes": ["The gap of these bands, 1.07 eV, is well under HSE06's, 2.64, but HSE06 can overstate the gaps of such compounds, so either may be the nearer.", "The remaining notes are on the crystal's structure and ground state.", "The crystal's relaxation began in space group R3 with 36 atoms in the primitive cell, and didn't keep that symmetry.", "The magnetic order is undecided, since the lowest states are too close to rank with confidence.", "The gap depends on the order: in r²SCAN+U and on the same k-points, another state, with opposed spins and no net moment, has a gap that is 0.23 eV wider."], "on_the_method": {"known_error": "We have no test on magnets or on bands as narrow as its holes', whose masses depend strongly on the functional and the U, and whose real carriers often hop as small polarons."}}, "run_times": {"this_property": ["r²SCAN+U single point with band energies, 5 runs (36 atoms, 144 k-points, spin-polarised): from 2.5 min (bands at 63 k-points) to 7.8 min (bands at 320 k-points) on 16 vCPUs (AMD EPYC), summing to 28 min.", "BoltzTraP2, band interpolation and Boltzmann transport (36 atoms, 6 bands, 576 irreducible k-points): 5 s on 4 vCPUs (Intel Xeon).", "Together these used 7.4 vCPU-hours."]}}